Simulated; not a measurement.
{"material": "amorphous SiO₂/largely crystalline HfO₂ with an oxide layer of 75% Lu and 25% Ho", "family": "dipole layers between amorphous silica and largely crystalline hafnia", "design": {"dopant": "Ho", "codopant": "Lu", "share": 75}, "added_cations_1e14_per_cm2": {"Ho": 1.81, "Lu": 5.44}, "method": "Learned potentials made this structure. NEP89 quenched the two films, and PET-MAD relaxed them, and then, with every mass set to 25 u, melted the middle of the stack at 5000 K, held it at 3200 K for 4.5 ps, cooled it to 1400 K in 9 ps and then to 100 K, and relaxed it. r²SCAN in our DFT code at 500 eV (PAW, Γ point, dipole correction) then relaxed it for up to 12 steps, towards 0.12 eV/Å. Atoms tagged 0 stayed where the potentials put them, and those tagged 2 moved as one body. The undoped stacks' and crystalline oxides' values were calculated beforehand in our DFT code, with the same PAW files. A threshold shift is the vacuum step of a blank, which is the same stack with a layer of HfO₂, less this stack's. The learned potential is poor for open 4f shells, so it melted Y in place of Ho, and only the DFT relaxation tells the two apart. There Ho is trivalent, with its 4f electrons held in the core, so their levels are left out of the gap.", "check_against_measurements": "This method missed its check: for six elements, differences between mean shifts were 0.32 V off, where 0.25 was allowed and predicting no change gives 0.44. That supports a large change's direction, and not its size. The other quantities are unchecked. No measured shift was compared for Ho. No measured shift was compared for Lu.", "limits": "There is no silicon channel, gate metal or fixed charge, and the layer was put at the interface by hand. The potentials have no explicit long-range electrostatics. PET-MAD's energies favour large dipoles more than r²SCAN's do, so it probably exaggerates differences between layers. The slab's free faces can set its gap. The melt's height is fixed by an assumed volume for each oxide, which the added thickness mostly repeats.", "note": "This is one small glass. Its step scatters from glass to glass by 0.6 to 1.2 V, depending on the layer, so only the mean of many is a prediction. A state's shares are as our DFT code divides it among the atoms, and another division would give other shares.", "caution": "Some of these results are doubtful; see the notes after them.", "zero_of_the_shifts": "The blank only adds HfO₂ to HfO₂, which should shift nothing, yet its vacuum step lies 0.26 ± 0.05 V from that of the stack with no layer, for an unknown cause. So the zero of these shifts is unsure by about that much, and those from the blank were mostly more negative than the measured ones. This layer's mean shift is negative from the blank and positive from the stack with no layer, so the calculation doesn't show which way it moves a threshold.", "threshold_shift_of_all_cells_V": {"mean": -0.136, "standard_error": 0.077, "cells": 128, "mean_from_the_stack_with_no_layer": 0.129}, "r2SCAN": {"vacuum_step_hafnia_less_silica_eV": -0.604, "slab_gap_eV": 3.854, "highest_filled_state_shares": {"O": 0.86, "Si": 0.01, "Hf": 0.0, "Lu": 0.11, "Ho": 0.02}, "lowest_empty_state_shares": {"O": 0.59, "Si": 0.33, "Hf": 0.02, "Lu": 0.03, "Ho": 0.03}, "threshold_shift_V": -0.372, "largest_force_left_eV_per_angstrom": 0.337, "dopants": {"Ho": {"effective_coordination_number": 5.05, "oxygen_bond_angstrom": 2.246, "share_of_its_oxygens_on_Si": 0.33, "share_of_its_oxygens_on_Hf": 0.44}, "Lu": {"effective_coordination_number": 4.85, "oxygen_bond_angstrom": 2.181, "share_of_its_oxygens_on_Si": 0.44, "share_of_its_oxygens_on_Hf": 0.56}}, "Si_O_Si_bridges": 41, "oxygens_on_one_Si": 13, "O_O_bonds": 0}, "structure_from_the_learned_potentials": {"cell_angstrom": [10.5, 10.5, 29.0], "elements": "O O O O O O Si O Si Si Si O O O O O Si Si Si O O O O O O Si Si Si O O O Si O O O O Si O O O O Si O O O O Si Si O O Si Si O O Si O O O O O Si Si Si Si O O O Si O O O Si O O Hf O O Hf O Hf O O O Hf O Hf O O O O Hf O Hf Hf Hf Hf O O O O O O Hf O O O Hf O Hf O O O O Hf O O Hf Hf O O O Hf O O Hf O Hf O O O Hf Hf O O O Hf Hf O O O O Hf O O Lu O O O Lu O Ho O O O Lu Lu Lu Ho Lu O O O O O", "tags": "10111001101101000101001001100010000101111001000010001111001111100101010121112212222122111221211121121122211112112222121221122112211122122111222111111111111111111111", "positions_angstrom": [[3.853, 4.538, 10.75], [5.072, 6.774, 6.477], [8.048, 7.281, 10.64], [7.387, 4.898, 15.317], [2.0, 8.795, 11.473], [7.881, 7.636, 6.14], [1.552, 8.604, 6.483], [4.378, 7.737, 14.754], [4.204, 5.729, 9.765], [4.148, 9.952, 6.315], [6.78, 9.906, 11.186], [5.811, 6.019, 9.894], [2.979, 3.093, 6.385], [3.771, 0.689, 10.368], [3.766, 5.393, 8.207], [9.77, 1.144, 8.572], [4.413, 2.364, 6.616], [3.459, 4.358, 15.066], [8.202, 1.289, 8.976], [10.298, 2.997, 13.871], [1.189, 4.68, 7.966], [5.832, 3.13, 6.308], [4.735, 2.554, 12.077], [2.469, 7.542, 7.347], [9.342, 5.638, 5.419], [2.048, 7.189, 11.082], [4.324, 1.007, 11.88], [9.357, 4.074, 5.866], [6.7, 7.83, 8.332], [0.802, 9.751, 7.346], [0.976, 6.582, 9.956], [0.252, 5.694, 8.827], [4.373, 0.968, 5.768], [9.897, 6.681, 7.827], [2.63, 5.498, 5.884], [5.905, 8.68, 10.601], [3.447, 0.871, 8.769], [7.983, 2.675, 9.803], [0.391, 9.953, 9.957], [5.778, 0.258, 12.111], [7.974, 4.608, 11.633], [7.42, 2.819, 6.588], [1.883, 1.278, 8.586], [2.22, 3.166, 12.283], [0.444, 3.66, 5.778], [4.423, 2.023, 8.204], [1.805, 4.212, 6.51], [0.62, 0.262, 8.586], [4.765, 4.711, 16.085], [3.784, 10.035, 7.908], [9.432, 7.019, 6.287], [6.34, 7.835, 6.754], [3.5, 0.43, 13.166], [9.737, 4.684, 9.6], [6.623, 7.416, 9.878], [3.466, 7.063, 10.274], [8.34, 2.939, 5.18], [7.462, 1.465, 7.521], [6.332, 8.191, 19.973], [0.314, 0.318, 12.527], [3.666, 3.799, 12.184], [8.578, 7.847, 12.124], [0.679, 9.866, 16.085], [3.541, 6.37, 6.932], [8.438, 3.956, 7.264], [7.534, 0.179, 9.944], [2.795, 9.296, 5.61], [8.508, 4.06, 10.321], [5.598, 9.187, 6.19], [7.854, 9.354, 12.27], [0.24, 7.899, 5.743], [0.566, 9.577, 11.532], [7.742, 3.016, 21.802], [1.847, 8.99, 15.433], [2.315, 2.997, 19.691], [9.752, 8.972, 16.184], [7.742, 10.017, 21.803], [3.904, 1.262, 22.299], [6.358, 1.212, 19.649], [1.238, 6.512, 23.394], [7.786, 1.264, 23.759], [10.27, 6.514, 22.0], [10.269, 3.013, 22.002], [7.46, 3.006, 19.593], [2.533, 4.762, 23.77], [1.239, 3.012, 23.395], [0.901, 6.344, 18.126], [6.188, 3.009, 17.855], [8.882, 1.314, 20.158], [7.786, 4.764, 23.757], [6.493, 3.011, 23.389], [6.384, 9.707, 17.955], [9.156, 4.763, 22.287], [2.34, 10.019, 19.658], [4.898, 1.274, 18.15], [7.513, 9.975, 19.743], [0.092, 1.262, 23.815], [0.882, 3.042, 18.176], [8.854, 4.754, 20.163], [5.346, 1.261, 23.82], [1.98, 6.444, 12.481], [8.859, 6.366, 18.156], [1.239, 10.011, 23.395], [0.092, 4.763, 23.816], [2.492, 6.515, 21.813], [5.167, 0.906, 16.148], [10.179, 1.374, 18.528], [6.34, 4.804, 19.653], [4.917, 8.216, 18.557], [10.268, 10.012, 22.004], [3.695, 6.548, 18.244], [3.636, 1.249, 20.087], [5.017, 10.012, 22.007], [6.492, 6.511, 23.388], [2.533, 1.265, 23.772], [5.345, 8.261, 23.82], [7.832, 9.824, 16.452], [9.156, 1.262, 22.287], [3.664, 8.28, 20.183], [2.491, 3.016, 21.812], [7.743, 6.516, 21.802], [7.533, 6.498, 19.628], [1.104, 1.182, 19.907], [2.534, 8.264, 23.769], [3.905, 8.262, 22.297], [0.944, 10.207, 17.736], [4.834, 4.742, 18.245], [5.346, 4.762, 23.82], [7.785, 8.263, 23.757], [3.639, 4.725, 20.057], [2.241, 6.496, 19.677], [10.213, 4.747, 18.603], [0.091, 8.261, 23.817], [5.017, 3.012, 22.007], [1.109, 4.738, 20.064], [6.493, 10.011, 23.389], [9.156, 8.262, 22.287], [3.772, 9.933, 18.177], [2.291, 5.4, 15.389], [8.851, 8.25, 20.105], [5.017, 6.511, 22.005], [3.904, 4.762, 22.299], [2.491, 10.018, 21.813], [7.612, 2.662, 13.708], [6.179, 6.626, 15.481], [4.12, 4.665, 13.533], [8.889, 10.171, 18.268], [8.036, 1.083, 15.767], [1.696, 1.888, 13.82], [1.209, 8.335, 19.771], [6.469, 2.87, 15.496], [3.104, 2.806, 15.111], [3.687, 2.972, 18.167], [0.373, 0.764, 15.364], [10.164, 8.133, 18.33], [4.75, 9.842, 14.681], [9.184, 1.287, 13.896], [8.744, 4.576, 13.67], [2.39, 7.179, 14.398], [8.313, 6.849, 13.327], [10.115, 8.302, 11.939], [8.905, 3.026, 18.199], [6.146, 6.696, 17.721], [6.676, 8.813, 15.237]]}, "structure_after_r2SCAN": {"cell_angstrom": [10.5, 10.5, 29.0], "elements": "O O O O O O Si O Si Si Si O O O O O Si Si Si O O O O O O Si Si Si O O O Si O O O O Si O O O O Si O O O O Si Si O O Si Si O O Si O O O O O Si Si Si Si O O O Si O O O Si O O Hf O O Hf O Hf O O O Hf O Hf O O O O Hf O Hf Hf Hf Hf O O O O O O Hf O O O Hf O Hf O O O O Hf O O Hf Hf O O O Hf O O Hf O Hf O O O Hf Hf O O O Hf Hf O O O O Hf O O Lu O O O Lu O Ho O O O Lu Lu Lu Ho Lu O O O O O", "tags": "10111001101101000101001001100010000101111001000010001111001111100101010121112212222122111221211121121122211112112222121221122112211122122111222111111111111111111111", "positions_angstrom": [[3.946, 4.272, 10.553], [5.072, 6.774, 6.477], [8.069, 7.283, 10.569], [6.918, 4.561, 14.851], [2.021, 8.691, 11.426], [7.881, 7.636, 6.14], [1.552, 8.604, 6.483], [3.723, 7.316, 14.872], [4.252, 5.611, 9.752], [4.148, 9.952, 6.315], [6.79, 9.86, 11.147], [5.842, 5.958, 9.842], [2.979, 3.093, 6.385], [3.77, 0.654, 10.333], [3.766, 5.393, 8.207], [9.77, 1.144, 8.572], [4.413, 2.364, 6.616], [3.1, 4.131, 14.722], [8.202, 1.289, 8.976], [10.041, 2.84, 13.522], [1.189, 4.68, 7.966], [5.832, 3.13, 6.308], [4.617, 2.414, 12.227], [2.469, 7.542, 7.347], [9.342, 5.638, 5.419], [2.046, 7.094, 11.057], [4.293, 0.862, 11.864], [9.357, 4.074, 5.866], [6.7, 7.83, 8.332], [0.802, 9.751, 7.346], [1.024, 6.637, 9.848], [0.252, 5.694, 8.827], [4.373, 0.968, 5.768], [9.897, 6.681, 7.827], [2.63, 5.498, 5.884], [5.908, 8.615, 10.616], [3.447, 0.871, 8.769], [8.005, 2.672, 9.789], [0.396, 9.848, 9.887], [5.806, 0.269, 11.989], [7.761, 4.714, 11.45], [7.42, 2.819, 6.588], [1.883, 1.278, 8.586], [2.077, 2.966, 11.904], [0.444, 3.66, 5.778], [4.423, 2.023, 8.204], [1.805, 4.212, 6.51], [0.62, 0.262, 8.586], [4.395, 4.485, 15.67], [3.784, 10.035, 7.908], [9.432, 7.019, 6.287], [6.34, 7.835, 6.754], [3.353, 0.193, 12.981], [9.802, 4.66, 9.657], [6.621, 7.37, 9.858], [3.524, 6.876, 10.418], [8.34, 2.939, 5.18], [7.462, 1.465, 7.521], [6.037, 7.893, 19.295], [0.226, 0.192, 12.388], [3.52, 3.619, 11.974], [8.584, 7.78, 12.07], [0.338, 9.677, 15.544], [3.541, 6.37, 6.932], [8.438, 3.956, 7.264], [7.56, 0.143, 9.916], [2.795, 9.296, 5.61], [8.479, 4.087, 10.263], [5.598, 9.187, 6.19], [7.913, 9.338, 12.221], [0.24, 7.899, 5.743], [0.576, 9.438, 11.442], [7.44, 2.689, 21.081], [1.631, 9.109, 14.783], [1.964, 2.676, 18.988], [9.534, 8.658, 15.419], [7.439, 9.69, 21.082], [3.601, 0.935, 21.578], [6.094, 0.897, 19.013], [0.936, 6.184, 22.673], [7.484, 0.937, 23.038], [9.968, 6.186, 21.28], [9.967, 2.686, 21.282], [7.218, 2.685, 18.883], [2.231, 4.435, 23.05], [0.936, 2.684, 22.674], [0.62, 6.084, 17.378], [5.883, 2.71, 17.228], [8.62, 0.997, 19.391], [7.483, 4.436, 23.036], [6.19, 2.683, 22.668], [6.089, 9.39, 17.274], [8.853, 4.435, 21.566], [2.029, 9.684, 18.932], [4.608, 1.017, 17.586], [7.242, 9.671, 19.017], [-0.21, 0.934, 23.094], [0.597, 2.758, 17.435], [8.597, 4.426, 19.425], [5.044, 0.934, 23.099], [1.75, 6.27, 12.376], [8.566, 6.066, 17.432], [0.936, 9.683, 22.674], [-0.211, 4.436, 23.096], [2.19, 6.188, 21.092], [4.811, 0.722, 15.628], [9.891, 1.09, 17.696], [6.087, 4.47, 19.077], [4.625, 7.902, 17.875], [9.966, 9.684, 21.283], [3.415, 6.222, 17.629], [3.335, 0.87, 19.374], [4.714, 9.684, 21.286], [6.19, 6.183, 22.667], [2.231, 0.938, 23.051], [5.043, 7.933, 23.099], [7.461, 9.417, 15.714], [8.854, 0.935, 21.566], [3.369, 8.014, 19.462], [2.188, 2.689, 21.091], [7.441, 6.188, 21.081], [7.231, 6.188, 18.92], [0.809, 0.88, 19.117], [2.231, 7.937, 23.048], [3.603, 7.934, 21.577], [0.663, 9.749, 17.167], [4.559, 4.419, 17.736], [5.043, 4.434, 23.099], [7.482, 7.936, 23.036], [3.326, 4.409, 19.423], [1.928, 6.192, 18.982], [9.925, 4.452, 17.85], [-0.211, 7.933, 23.096], [4.714, 2.684, 21.286], [0.805, 4.441, 19.316], [6.19, 9.683, 22.668], [8.854, 7.934, 21.566], [3.454, 9.585, 17.354], [1.77, 4.94, 15.058], [8.553, 7.936, 19.394], [4.715, 6.183, 21.285], [3.601, 4.434, 21.578], [2.188, 9.69, 21.092], [7.402, 2.53, 13.196], [5.686, 6.276, 14.973], [3.798, 4.62, 13.255], [8.579, 9.84, 17.484], [7.508, 0.688, 15.071], [1.401, 1.77, 13.472], [0.897, 7.995, 19.141], [5.962, 2.539, 14.793], [2.956, 2.546, 14.658], [3.384, 2.679, 17.559], [-0.116, 0.697, 15.243], [9.863, 7.835, 17.684], [3.937, 9.503, 14.721], [8.853, 1.114, 13.457], [8.482, 4.408, 13.467], [1.772, 6.879, 14.347], [8.316, 6.754, 13.239], [10.133, 8.182, 11.882], [8.617, 2.731, 17.427], [5.875, 6.341, 17.176], [6.086, 8.448, 14.725]]}, "notes_on_the_results": {"known_limit": "Where our DFT code holds a lanthanide's 4f shell in the core, it uses pslibrary's PAW files with an added f projector. That projector was set by agreement with VASP, so a repeat in VASP isn't wholly independent. "}, "run_times": ["melt and quench of 2 cells with the learned potential PET-MAD, 64 runs (164 atoms): 2,231 to 6,120 s each on 4 vCPUs (AMD EPYC, Intel Xeon).", "r²SCAN relaxation in our DFT code, 128 runs (164 atoms): 119 to 1,340 s each on 16 vCPUs (AMD EPYC, Intel Xeon).", "HSE06 single point in our DFT code, 4 runs (164 atoms): 562 to 1,025 s each on 16 vCPUs (AMD EPYC, Intel Xeon)."]}